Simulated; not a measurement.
{"series": "Exchange of hydroxide, oxide or water for C₂H₄O₃, to give Ti(IV) with 1 × glycolate, at a net charge of q", "what_changes": "the net charge q, by protons", "about": "These values are gathered from the members' own records, and the series may have further members that aren't given here. A pair of members is compared in the methods that have both. The methods disagree on it if two put it in opposite orders, each by more than any stated margin, and it's otherwise too close to tell if one is within that margin. Signs are counted likewise. A percentage is null where the mean size is within the margin. Agreement between methods doesn't show that they're right.", "quantities": [{"quantity": "log₁₀ K of exchange, with 12 outer waters", "methods_and_checks": ["Single points in def2-TZVPD and SMD water, with any CCSD(T) in a local approximation (DLPNO) and near its basis limit, on B3LYP-D4's structures and vibrations of the lowest forms that a learned potential proposed, at 25 °C. Any CCSD(T) has ωB97M-V's outer waters. All methods share their arrangements, which scatter by about 6 kJ/mol a solute, so small differences between members may be chance. We found too few measured constants of this sort to check it. As a rough guide, this is the check of our binding constants. Against 553 binding constants that were measured, or follow from measured constants, ωB97M-V's values with 12 outer waters were 2.5 powers of ten off on average (50% of their mean size), with a mean error of +1.8.", "The local approximation can err more for a metal's oxo ions than for other species. On seven such reactions it was within 0.04 eV of canonical CCSD(T) for four, and off by 1.0, 2.2 and 2.3 powers of ten for the rest, the last being for HMnO₄'s pKa with no outer waters, which it puts at −2.0 against the canonical −4.3 (about 50% off)."], "members": [{"member": "q = +2", "note": "[TiO(H₂O)₅]²⁺ + C₂H₄O₃ ⇌ [Ti(C₂H₃O₃)(OH)(H₂O)₄]²⁺ + H₂O.", "ωB97M-V": 1.6, "PBE0-D3(BJ)": 2.0, "r²SCAN-D4": 3.2}, {"member": "q = 0", "note": "[Ti(OH)₄(H₂O)₂] + C₂H₄O₃ ⇌ [Ti(C₂H₃O₃)(OH)₃(H₂O)] + 2 H₂O.", "ωB97M-V": 11.8, "PBE0-D3(BJ)": 12.1, "r²SCAN-D4": 11.2, "CCSD(T)": 12.7}, {"member": "q = −2", "note": "[TiO(OH)₄]²⁻ + C₂H₄O₃ ⇌ [TiO(C₂H₂O₃)(OH)₂]²⁻ + 2 H₂O.", "ωB97M-V": 11.7, "PBE0-D3(BJ)": 12.7, "r²SCAN-D4": 11.1, "CCSD(T)": 12.4}]}, {"quantity": "log₁₀ K of exchange, with no outer waters", "methods_and_checks": ["Single points in def2-TZVPD and SMD water, with any CCSD(T) in a local approximation (DLPNO) and near its basis limit, on B3LYP-D4's structures and vibrations of the lowest forms that a learned potential proposed, at 25 °C. Each species' form was chosen by ωB97M-V, allowing for outer waters, and so needn't be its lowest without them, or in another method. We found too few measured constants of this sort to check it. As a rough guide, this is the check of our binding constants. Against 553 binding constants that were measured, or follow from measured constants, ωB97M-V's values with no outer waters were 9.3 powers of ten off on average (185% of their mean size), with a mean error of +9.3.", "The local approximation can err more for a metal's oxo ions than for other species. On seven such reactions it was within 0.04 eV of canonical CCSD(T) for four, and off by 1.0, 2.2 and 2.3 powers of ten for the rest, the last being for HMnO₄'s pKa with no outer waters, which it puts at −2.0 against the canonical −4.3 (about 50% off)."], "members": [{"member": "q = +2", "note": "[TiO(H₂O)₅]²⁺ + C₂H₄O₃ ⇌ [Ti(C₂H₃O₃)(OH)(H₂O)₄]²⁺ + H₂O.", "ωB97M-V": -1.5, "PBE0-D3(BJ)": 0.3, "r²SCAN-D4": 1.7, "LC-ωPBE-D3(BJ)": -2.0}, {"member": "q = 0", "note": "[Ti(OH)₄(H₂O)₂] + C₂H₄O₃ ⇌ [Ti(C₂H₃O₃)(OH)₃(H₂O)] + 2 H₂O.", "ωB97M-V": 7.9, "PBE0-D3(BJ)": 8.1, "r²SCAN-D4": 7.5, "LC-ωPBE-D3(BJ)": 8.8, "CCSD(T)": 8.8}, {"member": "q = −2", "note": "[TiO(OH)₄]²⁻ + C₂H₄O₃ ⇌ [TiO(C₂H₂O₃)(OH)₂]²⁻ + 2 H₂O.", "ωB97M-V": 15.6, "PBE0-D3(BJ)": 16.4, "r²SCAN-D4": 16.0, "LC-ωPBE-D3(BJ)": 16.6, "CCSD(T)": 16.3}]}, {"quantity": "the product's shortest bond from the centre to that ligand, in Å", "methods_and_checks": ["B3LYP-D4 in C-PCM water, with no outer waters. Each species' form was chosen by ωB97M-V, allowing for outer waters, and so needn't be its lowest without them, or in another method."], "members": [{"member": "q = +2", "note": "In [Ti(C₂H₃O₃)(OH)(H₂O)₄]²⁺.", "B3LYP-D4": 1.765}, {"member": "q = 0", "note": "In [Ti(C₂H₃O₃)(OH)₃(H₂O)].", "B3LYP-D4": 2.016}, {"member": "q = −2", "note": "In [TiO(C₂H₂O₃)(OH)₂]²⁻.", "B3LYP-D4": 1.953}]}]}